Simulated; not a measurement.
{"formula": "HgZnSe2", "space_group": "Pnma", "property": "spin–orbit splittings at the band edges", "method": {"name": "r²SCAN with spin–orbit coupling", "program": "dft", "known_error": "In our tests on 11 semiconductors with no atom heavier than tellurium, r²SCAN's split-off energies were typically 5% under the measured ones (in Carrier and Wei, arXiv:cond-mat/0403409), while its gaps are usually too narrow, and its spin splittings have had only one test against measurement (Sakano et al., arXiv:1205.3005)."}, "notes": ["The bands, and so the gap, were made self-consistent with spin–orbit coupling, with no atom moved.", "The crystal has an inversion, which with time reversal keeps every level twofold, so no band's spins are split.", "The remaining notes are on the crystal's structure and ground state.", "Without spin–orbit coupling, a narrow gap in r²SCAN+rVV10 of a compound of Sb, Te, Hg or Tl can be too wide as well as too narrow."], "caution": "The crystal's structure or ground state is in some doubt; see the notes after the results.", "values": {"r²SCAN_gap_without_the_coupling_eV": 0.74, "r²SCAN_gap_with_the_coupling_eV": 0.73, "valence_top_at": "Γ", "conduction_bottom_at": "Γ", "valence_spin_splitting_meV": 0, "valence_spin_splitting_coefficient_α_eV_Å": 0, "conduction_spin_splitting_meV": 0, "conduction_spin_splitting_coefficient_α_eV_Å": 0}, "structure": {"cell": {"a": 10.637, "b": 4.117, "c": 10.807}, "sites": [["Hg", "4c", 0.1343, 0.25, 0.1026], ["Zn", "4c", 0.0377, 0.25, 0.6283], ["Se", "4c", 0.3684, 0.25, 0.043], ["Se", "4c", 0.5058, 0.25, 0.6544]], "relaxed_in": "r²SCAN+rVV10", "starting_structure": "a calculated one from the Alexandria database"}, "ground_state": {"method": "r²SCAN+rVV10", "program": "dft", "energy_above_hull_meV_per_atom": 148, "magnetic_order": "none"}, "notes_on_the_results": {"notes": ["Without the coupling, neither edge is a threefold level that lies clear of the other bands, so no split-off energy is given.", "The remaining notes are on the crystal's structure and ground state.", "Another structure of this formula, one from Alexandria in space group I-42d, lies 132 meV per atom below the crystal."]}, "run_times": {"this_property": ["r²SCAN single point, 2 runs (16 atoms): 23 s (24 k-points) and 49 s (84 k-points) on 4 vCPUs (Intel Xeon).", "r²SCAN single point with band energies (16 atoms, 48 k-points, bands at 74 k-points): 57 s on 16 vCPUs (Intel Xeon).", "r²SCAN single point with band energies (16 atoms, 48 k-points, bands at 4 k-points): 30 s on 4 vCPUs (Intel Xeon).", "r²SCAN+SOC single point with band energies (16 atoms, 32 k-points, with a search for the band edges over many further k-points): 41 s on 16 vCPUs (Intel Xeon).", "Together these used 33 vCPU-minutes."]}}